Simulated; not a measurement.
{"formula": "CdSnF6", "space_group": "R-3", "property": "band gap", "method": {"name": "HSE06, without phonons or spin–orbit coupling, but for the values that name the coupling", "program": "dft"}, "notes": ["The change that spin–orbit coupling makes to the gap is from HSE06 made self-consistent with it."], "structure": {"cell": {"a": 5.287, "c": 14.849}, "sites": [["Cd", "3a", 0, 0, 0], ["Sn", "3b", 0, 0, 0.5], ["F", "18f", 0.0158, 0.3109, 0.5775]], "relaxed_in": "r²SCAN", "starting_structure": "a calculated one from the Materials Project"}, "values": {"band_gap_eV": 6.25, "gap_type": "direct", "valence_top_at": "Γ", "conduction_bottom_at": "Γ", "least_direct_gap_eV": 6.25, "band_gap_with_spin_orbit_eV": 6.24, "least_direct_gap_with_spin_orbit_eV": 6.24}, "ground_state": {"method": "r²SCAN", "program": "dft", "energy_above_hull_meV_per_atom": 0, "band_gap_eV": 4.89, "band_gap_with_spin_orbit_eV": 4.88, "magnetic_order": "none"}, "notes_on_the_results": {"on_the_method": {"known_error": "In our tests on 19 halides to which it gave over 6 eV, HSE06 was 2 eV narrower than the measured gap on average."}}, "run_times": {"this_property": ["HSE06 single point with band energies (8 atoms, 50 k-points, bands at 2 k-points): 7 s on 16 vCPUs (AMD EPYC).", "HSE06 single point (8 atoms, 50 k-points): 6 s on 16 vCPUs (AMD EPYC).", "HSE06+SOC single point (8 atoms, 50 k-points): 15 s on 16 vCPUs (AMD EPYC).", "Together these used 7.5 vCPU-minutes."]}}